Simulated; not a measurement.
{"formula": "Ag2CuPuO6", "space_group": "C2/m", "property": "relaxed structure and formation energy", "method": {"name": "r²SCAN+U (U = 3 eV on Cu)", "program": "dft", "known_error": "On oxides, oxysalts and halides of mono- and divalent Cu in our tests, each left out of the fit of its elements' energies, it missed measured formation enthalpies by 0.02 eV per atom on average."}, "notes": ["A learned potential took the relaxation's first steps, and DFT finished it. No distortion of lower symmetry was looked for, except any that an order of spins or orbitals brings, so the crystal may be unstable against one.", "The values with spin–orbit coupling rest on a further run, with no atom moved and the spins started along c. All the others leave it out. With Pa to Cm we haven't tested the coupling's effect on the formation energy against measurement, and it can differ much between functionals and between programs.", "The hull is built from a list of measured and predicted phases of these elements, in the same method. Most of those were relaxed by a learned potential and then loosely by DFT, which in a few left the potential's cell as it was.", "The energies of the metals with a U, and of O₂, F₂ and Cl₂, each have a shift that is fitted to measured formation enthalpies.", "The density takes Pu's mass number as 244.", "The states at the Fermi level are averaged over about 0.1 eV.", "A label such as O1 counts that element's sites, in the structure's order.", "Our list of phases has no other structure of this formula, so none was compared.", "A partly filled 5f shell has several states in r²SCAN, and a calculation can end in one that is up to 0.1 eV per atom above the lowest, with another gap and another ranking of the magnetic orders.", "The moments on plutonium are the spins alone, without the orbital moment, which opposes the spin and is usually as large or larger. The real moments on plutonium, and their order, may be quite different, or they may vanish.", "Plutonium has no stable isotope, so this crystal is radioactive.", "r²SCAN+U can choose the wrong magnetic order, or give one to a crystal that really has none."], "caution": "Some of these results are doubtful; see the notes after them.", "values": {"formation_energy_eV_per_atom": -1.29, "energy_above_hull_meV_per_atom": 70, "band_gap_eV": 0.0, "states_at_fermi_level_per_eV_per_atom": 0.28, "unenhanced_sommerfeld_coefficient_mJ_per_K2_per_mol_of_atoms": 0.66, "density_g_per_cm3": 7.81, "volume_Å3_per_atom": 13.16, "magnetic_order": "ferromagnetic", "kind_of_order_is_decided_in_this_method": true, "net_moment_μB_per_formula_unit": 1.0, "formation_energy_with_spin_orbit_eV_per_atom": -1.344, "band_gap_with_spin_orbit_eV": 0.0, "states_at_fermi_level_with_spin_orbit_per_eV_per_atom": 0.29, "dimensions_of_bonding": 3, "is_polar": false, "nearest_neighbours_Å": {"Pu–O": 1.84, "Cu–O": 1.86, "Ag–O": 2.23}, "neighbours": {"Ag": "8 O (5 at 2.23 to 2.48 and 3 at 2.99 to 3.05 Å) [2 more O at 3.59 Å]", "Cu": "4 O at 1.86 Å [CuO₄ square]", "Pu": "6 O (2 at 1.84 and 4 at 2.13 Å, the nearest two 180° apart) [PuO₆ octahedron, uneven bonds]", "O1": "1 Pu at 1.84 Å and 4 Ag (1 at 2.23, 2 at 2.99 and 1 at 3.05 Å)", "O2": "1 Cu at 1.86 Å, 1 Pu at 2.13 Å and 2 Ag at 2.30 and 2.48 Å"}, "shortest_distances_of_other_pairs_Å": {"Ag–Cu": 3.22, "Ag–Pu": 3.32, "Ag–Ag": 3.39, "Cu–Pu": 3.71}, "lowest_mixture_of_other_formulas": [{"formula": "Ag2Pu2O7", "space_group": "C2/m", "share_of_atoms": 0.55, "formation_energy_eV_per_atom": -2.092, "structure_is_by_analogy": true}, {"formula": "AgO", "space_group": "P2_1/c", "share_of_atoms": 0.2, "formation_energy_eV_per_atom": -0.23, "structure_is_from": "the Materials Project"}, {"formula": "CuO", "space_group": "C2/c", "share_of_atoms": 0.2, "formation_energy_eV_per_atom": -0.813, "structure_is_from": "the Materials Project"}, {"formula": "O2", "share_of_atoms": 0.05}], "energy_above_that_mixture_meV_per_atom": 70}, "structure": {"cell": {"a": 10.663, "b": 5.527, "c": 4.942, "beta": 115.34}, "sites": [["Ag", "4i", 0.2336, 0, 0.6802], ["Cu", "2a", 0, 0, 0], ["Pu", "2d", 0, 0.5, 0.5], ["O", "4i", 0.3282, 0, 0.1792], ["O", "8j", 0.0763, 0.2321, 0.2999]], "relaxed_in": "r²SCAN+U (U = 3 eV on Cu)", "before_relaxation": {"source": "a calculated one from the Alexandria database", "space_group": "C2/m", "cell": {"a": 11.021, "b": 5.552, "c": 4.985, "beta": 115.54}, "sites": [["Ag", "4i", 0.2368, 0, 0.6789], ["Cu", "2a", 0, 0, 0], ["Pu", "2d", 0, 0.5, 0.5], ["O", "4i", 0.3305, 0, 0.1757], ["O", "8j", 0.0749, 0.2313, 0.2998]]}}, "notes_on_the_results": {"notes": ["Through its 8 O, Ag shares faces with 2 Ag and 1 Pu, edges with 2 Ag, 1 Cu and 2 Pu, and corners with 4 Ag, 2 Cu and 1 Pu. Through its 4 O, Cu shares edges with 2 Ag, and corners with 4 Ag and 4 Pu. Through its 6 O, Pu shares faces with 2 Ag, edges with 4 Ag, and corners with 2 Ag and 4 Cu.", "The formation energy is relative to fcc Ag, Cu's fitted energy, distorted δ-Pu (not its usual form, antiferromagnetic in r²SCAN, unlike the real metal) and O₂'s fitted energy.", "Occupations of the d shells' natural orbitals, out of 1 for each spin, with U = 3 eV on Cu: Cu, majority 0.99 × 3, 0.98, 0.82 and minority 0.99 × 3, 0.97, 0.51.", "The electrons with a U may settle in several states, and this is the lowest that a search found in this cell.", "It has no gap, as the valence and conduction bands overlap, by at least 0.42 eV. r²SCAN puts the filled 5f levels of plutonium too high and the empty ones too low, which can close a gap, and then makes its magnetic order unreliable.", "With spin–orbit coupling it has no gap, as the valence and conduction bands, of both spins together, overlap by at least 0.35 eV. Without it there is none, as they overlap by at least 0.42 eV. The two overlaps come from different k-points, so a change in them needn't all be the coupling's.", "The crystal comes out as a metal with its U, which suits insulators: a U favours moments, and an order of charges or orbitals that would open a gap can be missed."]}, "run_times": {"relaxation_and_ground_state": ["The learned potential PET-OMat, first guess at the structure, which DFT may not use (10 atoms): 7 s on 4 vCPUs (Intel Xeon).", "r²SCAN+U single point, 9 runs (10 atoms): from 18 s (48 k-points, spin-polarised, light settings) to 1.8 min (216 k-points, spin-polarised, light settings) on 4 vCPUs (Intel Xeon), summing to 9.7 min.", "r²SCAN+U single point, 25 runs (spin-polarised): from 19 s (20 atoms, 108 k-points, light settings) to 8.2 min (20 atoms, 120 k-points, light settings) on 16 vCPUs (Intel Xeon), summing to 43 min.", "r²SCAN+U search for the lowest filling of the orbitals, 2 runs (10 atoms, 24 k-points, spin-polarised, light settings): 17 to 49 s each on 4 vCPUs (Intel Xeon).", "r²SCAN+U relaxation, 3 runs (spin-polarised, 8 steps): from 3.0 min (10 atoms, 300 k-points) to 16 min (20 atoms, 360 k-points) on 16 vCPUs (Intel Xeon), summing to 32 min.", "r²SCAN+U single point with band energies, 5 runs (10 atoms, 720 k-points, spin-polarised): from 59 s (bands at 32 k-points) to 2.2 min (bands at 473 k-points) on 16 vCPUs (Intel Xeon), summing to 6.9 min.", "r²SCAN+U single point with density of states (10 atoms, 147 k-points, 1,176-point k-mesh for the density of states, spin-polarised): 61 s on 16 vCPUs (Intel Xeon).", "r²SCAN+U+SOC single point with density of states (10 atoms, 147 k-points, 1,176-point k-mesh for the density of states): 4.3 min on 16 vCPUs (Intel Xeon).", "r²SCAN+U+SOC single point with band energies (10 atoms, 147 k-points, bands at 18 k-points): 2.6 min on 16 vCPUs (Intel Xeon).", "Together these used 25 vCPU-hours."]}}